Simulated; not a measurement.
{"formula": "BaAu2As4", "space_group": "Fddd", "property": "Mössbauer parameters", "of": {"nucleus": "197Au"}, "method": {"name": "r²SCAN+rVV10", "program": "dft", "known_error": "Those of linear gold(I) were 11 to 38% too small, and those of square-planar gold(III) up to 1.9 mm/s off, most of all where the measured one is near zero."}, "notes": ["Spin–orbit coupling is left out, which can move the gradients at and beside Au. In our tests it moved some heavy elements' by next to nothing, and Bi's in Bi₂Se₃ by over half.", "The line was fitted to shifts from −1.47 to +2.45 mm/s, so one outside that range may be further off."], "caution": "The crystal's structure or ground state is in some doubt; see the notes after the results.", "structure": {"origin_choice": 2, "cell": {"a": 6.752, "b": 9.233, "c": 22.388}, "sites": [["Ba", "8a", 0.125, 0.125, 0.125], ["Au", "16g", 0.125, 0.125, 0.291], ["As", "32h", 0.0563, 0.0023, 0.5519]], "relaxed_in": "r²SCAN+rVV10", "starting_structure": "a calculated one, made by putting other elements into a structure from the Materials Project or the Crystallography Open Database and relaxing it with the learned potential PET-OMat"}, "values": {"sites": {"Au": {"isomer_shift_mm_per_s": null, "quadrupole_splitting_mm_per_s": -6.7, "Vzz_1e21_V_per_m2": -63.2, "asymmetry": 0.04, "Vzz_axis": "towards a neighbouring As"}}}, "ground_state": {"method": "r²SCAN+rVV10", "program": "dft", "energy_above_hull_meV_per_atom": 0, "magnetic_order": "none"}, "notes_on_the_results": {"notes": ["The parameters are for atoms at rest. Velocities are for the γ ray of 77.3 keV. The splitting has the sign of eQVzz, for the ground level's tabulated quadrupole moment Q of +547 mb (Stone, IAEA, INDC(NDS)-0833, 2021).", "At Au the isomer shift comes out as +4.98 mm/s.", "By Löwdin's projections in the DFT code, Au's d orbitals hold 9.66 electrons, and dxy + dx²−y² − (dxz + dyz)/2 − dz² is +0.18, with z along the axis of Vzz. These counts move charge from anions to cations, so they compare only between sites with like neighbours, and to about 0.03 electron. A positive imbalance makes Vzz more positive, but uneven p orbitals, which aren't counted, often outweigh it.", "The isomer shift is against a source in Pt, from the density at the nucleus by a straight line that is fitted to the measured shifts of 12 sites. It misses those by nearly a fifth of their range, so the shift isn't given as a value.", "The remaining notes are on the crystal's structure and ground state.", "In r²SCAN+rVV10, a gap as narrow as this crystal's is often half the real one, or less."]}, "run_times": {"this_property": ["r²SCAN+rVV10 single point with electric field gradients (14 atoms, 135 k-points): 66 s on 4 vCPUs (Intel Xeon).", "r²SCAN+rVV10 single point (14 atoms, 135 k-points): 16 s on 16 vCPUs (AMD EPYC).", "Together these used 8.7 vCPU-minutes."]}}